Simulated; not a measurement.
{"formula": "Ag2MnSnSe4", "space_group": "Pmn2_1", "property": "orbital make-up of the electronic states", "method": {"name": "r²SCAN+rVV10, with Löwdin's projections of the states", "program": "our DFT code", "known_error": "In our tests on 61 crystals, our DFT code and VASP agreed within 0.05 eV on a centre and 1 point on a share nine times in ten, but another choice of orbitals often changes a share by 10 to 60% of itself, and typically moves a centre by 0.1 eV, or by 0.3 for an early metal's d and 0.7 for a metal's p."}, "notes": ["Our DFT code projects the states on free atoms' orbitals, made orthogonal by Löwdin's method, and our own script averages over energy, so counts and shares are approximate.", "A shell's centre is the mean energy of the middle 80% of its filled states, over all its element's atoms, and its marks are the means around their 10% and 90% points. Its count includes its share of the bonds, so a formally empty shell has one too.", "Energies are from the valence-band top, and states are counted down to −12 eV, or −17 for Sn 5s, Sn 5p and Se 4p. A shell may have gaps between its marks, so its centre is a mean and needn't be a level. Weight in a distant band can pull a mark far out, and the centre too.", "The shares of the highest filled and the lowest empty state are means over any states that are degenerate with them. Those within 0.3 eV can differ, since a flatter band nearby can outweigh that state.", "The rest of the states lies in shells that aren't named, such as most elements' outer s, or in no orbital, as between the atoms. At the lowest empty state it is so large that the named shells are a poor description. Most metals' empty p shells aren't projected on, so their neighbours' counts and shares take in part of that weight.", "These states are calculated without spin–orbit coupling, which would split Se 4p and Sn 5p.", "The remaining notes are on the crystal's structure and ground state.", "Another structure of this formula, one from our own calculations in space group I-4, lies 7 meV per atom below the crystal.", "Without a U, the gap in r²SCAN+rVV10 of a compound with moments on an open d shell can be several times too narrow.", "r²SCAN+rVV10 can choose the wrong magnetic order, or give one to a crystal that really has none."], "values": {"filled_shells": {"Ag 4d": {"electrons_per_atom": 9.8, "centre_eV": -3.36, "lower_mark_eV": -4.4, "upper_mark_eV": -1.5}, "Mn 3d": {"electrons_per_atom": 5.3, "centre_eV": -2.99, "lower_mark_eV": -4.3, "upper_mark_eV": -1.2}, "Sn 5s": {"electrons_per_atom": 1.3, "centre_eV": -8.44, "lower_mark_eV": -13.8, "upper_mark_eV": -5.6}, "Sn 5p": {"electrons_per_atom": 2.0, "centre_eV": null, "lower_mark_eV": null, "upper_mark_eV": -1.9}, "Se 4p": {"electrons_per_atom": 4.8, "centre_eV": -2.96, "lower_mark_eV": -5.1, "upper_mark_eV": -0.7}}, "shares_within_0.3_eV_of_the_valence_band_top_percent": {"Se 4p": 68, "Ag 4d": 19, "Mn 3d": 9, "Sn 5p": 1, "the rest": 3}, "shares_within_0.3_eV_of_the_conduction_band_bottom_percent": {"Se 4p": 33, "Sn 5s": 19, "Mn 3d": 7, "Ag 4d": 2, "Sn 5p": 1, "the rest": 39}, "shares_of_the_highest_filled_state_percent": {"Se 4p": 67, "Ag 4d": 19, "Mn 3d": 11, "Sn 5p": 1, "the rest": 2}, "shares_of_the_lowest_empty_state_percent": {"Se 4p": 24, "Sn 5s": 20, "Mn 3d": 3, "Ag 4d": 1, "Sn 5p": 1, "the rest": 52}}, "structure": {"cell": {"a": 8.223, "b": 7.402, "c": 6.976}, "sites": [["Ag", "4b", 0.2549, 0.1804, 0], ["Mn", "2a", 0, 0.6579, 0.026], ["Sn", "2a", 0, 0.3339, 0.5194], ["Se", "2a", 0, 0.3417, 0.1538], ["Se", "2a", 0, 0.6492, 0.663], ["Se", "4b", 0.2477, 0.8409, 0.1276]], "relaxed_in": "r²SCAN+rVV10", "starting_structure": "a calculated one from the Materials Project"}, "ground_state": {"method": "r²SCAN+rVV10", "program": "our DFT code", "energy_above_hull_meV_per_atom": 22, "magnetic_order": "antiferromagnetic"}, "notes_on_the_results": {"notes": ["Part of Sn 5p lies far down, among the s bands, which pull its lower mark down to −13.2 eV, and can pull its centre too, which comes out at −5.52 eV, so neither is given as a value."]}, "run_times": {"this_property": ["Our DFT code, r²SCAN+rVV10 single point with density of states (32 atoms, 36 k-points, 288-point k-mesh for the density of states, spin-polarised): 11 min on 16 vCPUs (AMD EPYC)."]}}